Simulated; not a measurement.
{"formula": "GaVO4", "space_group": "Pnc2", "property": "elastic stiffness", "method": {"name": "r²SCAN, from the stresses under strains of about 1% with the atoms relaxed, at 0 K", "program": "dft", "known_error": "In our tests of r²SCAN on semiconductors and insulators without moments, the bulk modulus was typically 6% from the measured one (167 crystals), and the shear modulus 4%, mostly too high (57)."}, "notes": ["The constants are the independent ones, in Voigt's notation, with x along a and y in the plane of a and b.", "The first three moduli are a polycrystal's, as Hill's means of Reuss's and Voigt's bounds, and they give the sound speeds and the Debye temperature. The hydrostatic bulk modulus is a single crystal's, in the limit of zero pressure. The minimum conductivity is Cahill's estimate of what vibrations alone would carry in the same solid fully disordered, at high temperature, and isn't the crystal's.", "An elastically stable crystal can still have unstable vibrations.", "The remaining notes are on the crystal's structure and ground state.", "In our tests on thirteen oxides of pentavalent V, the gap in r²SCAN was from 13% narrower than the measured one to 30% wider, and more often wider."], "caution": "Some of these results are doubtful; see the notes after them.", "values": {"bulk_modulus_GPa": 199, "shear_modulus_GPa": 70.9, "young_modulus_GPa": 190, "poisson_ratio": 0.34, "elastically_stable": true, "elastic_constants_GPa": {"C11": 384, "C12": 153, "C13": 134, "C22": 311, "C23": 136, "C33": 275, "C44": 23.0, "C55": 87.5, "C66": 125}, "density_g_per_cm3": 5.24, "hydrostatic_bulk_modulus_GPa": 197, "bulk_modulus_bounds_GPa": [197, 202], "shear_modulus_bounds_GPa": [58.4, 83.5], "universal_anisotropy_index": 2.2, "bulk_over_shear_modulus": 2.81, "young_moduli_along_x_y_z_GPa": [288, 220, 200], "linear_compressibilities_along_x_y_z_per_TPa": [1.16, 1.66, 2.25], "longitudinal_sound_speed_km_per_s": 7.49, "transverse_sound_speed_km_per_s": 3.68, "mean_sound_speed_km_per_s": 4.13, "debye_temperature_K": 576, "minimum_lattice_thermal_conductivity_W_per_m_K": 1.8}, "structure": {"cell": {"a": 4.766, "b": 4.408, "c": 5.573}, "sites": [["Ga", "2a", 0, 0, 0], ["V", "2b", 0.5, 0, 0.3549], ["O", "4c", 0.1861, 0.2186, 0.2766], ["O", "4c", 0.3393, 0.7435, 0.5409]], "relaxed_in": "r²SCAN", "starting_structure": "a calculated one from the Alexandria database"}, "ground_state": {"method": "r²SCAN", "program": "dft", "energy_above_hull_meV_per_atom": 43, "magnetic_order": "none"}, "notes_on_the_results": {"notes": ["The crystal is so anisotropic that its polycrystal's shear modulus, and what follows from that, is only a rough guide.", "The remaining notes are on the crystal's structure and ground state.", "The crystal lies 43 meV per atom above another structure of this formula, one built by analogy with a form of InVO₄, in space group Cmcm."]}, "run_times": {"this_property": ["r²SCAN relaxation in a fixed cell for the elastic constants, 6 runs (12 atoms, 160 k-points): from 13 s (6 steps) to 17 s (5 steps) on 16 vCPUs (AMD EPYC), summing to 89 s.", "r²SCAN relaxation in a fixed cell for the elastic constants (12 atoms, 160 k-points, 1 step): 13 s on 4 vCPUs (AMD EPYC).", "Together these used 25 vCPU-minutes."]}}